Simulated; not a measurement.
{"formula": "CsRaP", "space_group": "Pnma", "property": "relaxed structure and formation energy", "method": {"name": "r²SCAN+rVV10", "program": "dft", "known_error": "On compounds with a large volume per atom in our tests, it missed measured formation enthalpies by 0.06 eV per atom and volumes by 1.7% on average."}, "notes": ["A learned potential took the relaxation's first steps, and DFT finished it. No distortion of lower symmetry was looked for, except any that an order of spins or orbitals brings, so the crystal may be unstable against one.", "The values with spin–orbit coupling rest on a further run, with no atom moved. All the others leave it out.", "The hull is built from a list of measured and predicted phases of these elements, in the same method. Most of those were relaxed by a learned potential and then loosely by DFT, which in a few left the potential's cell as it was.", "The formation energy is relative to bcc Cs, bcc Ra and black P (measured enthalpies usually start from red P or else from white P, which lies higher).", "Our list of phases has no other structure of this formula, so none was compared.", "Nearly all the compounds of Ra from which the hull is built are copies of like elements' compounds, so a missing competing phase is likelier than usual.", "Radium has no stable isotope, so this crystal is radioactive.", "The gap in r²SCAN+rVV10 is typically 20 to 30% too narrow, by our tests."], "values": {"formation_energy_eV_per_atom": -0.822, "energy_above_hull_meV_per_atom": 0, "cohesive_energy_eV_per_atom": 2.82, "band_gap_eV": 1.32, "gap_is_direct": true, "least_direct_gap_eV": 1.32, "density_g_per_cm3": 5.38, "volume_Å3_per_atom": 40.15, "magnetic_order": "none", "formation_energy_with_spin_orbit_eV_per_atom": -0.825, "band_gap_with_spin_orbit_eV": 1.32, "least_direct_gap_with_spin_orbit_eV": 1.32, "dimensions_of_bonding": 3, "is_polar": false, "nearest_neighbours_Å": {"Ra–P": 3.27, "Cs–P": 3.62}, "neighbours": {"Cs": "5 P (1 at 3.62, 2 at 3.93 and 2 at 4.02 Å) and 2 Ra at 3.96 Å [1 more P at 4.61 Å]", "Ra": "4 P (1 at 3.27, 1 at 3.28 and 2 at 3.31 Å) [RaP₄ tetrahedron, angles 99 to 116°]", "P": "4 Ra (1 at 3.27, 1 at 3.28 and 2 at 3.31 Å) and 5 Cs (1 at 3.62, 2 at 3.93 and 2 at 4.02 Å)"}, "lowest_mixture_of_other_formulas": [{"formula": "Ra5P4", "space_group": "Pnma", "share_of_atoms": 0.6, "formation_energy_eV_per_atom": -1.11, "structure_is_by_analogy": true}, {"formula": "Cs3P", "space_group": "P6_3cm", "share_of_atoms": 0.267, "formation_energy_eV_per_atom": -0.35, "structure_is_by_analogy": true}, {"formula": "Cs", "share_of_atoms": 0.133}], "energy_above_that_mixture_meV_per_atom": -62}, "structure": {"cell": {"a": 9.135, "b": 5.518, "c": 9.559}, "sites": [["Cs", "4c", 0.0166, 0.25, 0.1676], ["Ra", "4c", 0.154, 0.25, 0.5845], ["P", "4c", 0.2955, 0.25, 0.899]], "relaxed_in": "r²SCAN+rVV10", "before_relaxation": {"source": "a guess, made by putting other elements into another crystal's structure, with its cell estimated from like compounds, by learned potentials and a fit to DFT's volumes", "space_group": "Pnma", "cell": {"a": 9.509, "b": 5.567, "c": 9.357}, "sites": [["Cs", "4c", 0.0188, 0.25, 0.1659], ["Ra", "4c", 0.1516, 0.25, 0.5902], ["P", "4c", 0.303, 0.25, 0.9045]]}}, "notes_on_the_results": {"notes": ["Through its 4 P, Ra shares edges with 2 Ra, and corners with 8 Ra (Ra–P–Ra 113 to 123°). That count leaves out Cs.", "The relaxed crystal is itself among the listed phases, one built by analogy with a form of CsBaP.", "No moments survive from a start with parallel spins.", "The band gap is direct, at Γ."]}, "run_times": {"relaxation_and_ground_state": ["The learned potential PET-MAD, first guess at the structure, which DFT may not use (12 atoms): 12 s on 4 vCPUs (AMD EPYC).", "r²SCAN+rVV10 single point, 2 runs (12 atoms): 35 s (12 k-points) and 2.2 min (24 k-points, spin-polarised) on 4 vCPUs (Intel Xeon).", "r²SCAN+rVV10 relaxation, 2 runs (12 atoms): 38 s (90 k-points, 2 steps) and 90 s (24 k-points, 11 steps) on 16 vCPUs (Intel Xeon).", "r²SCAN+rVV10 single point with band energies (12 atoms, 24 k-points, bands at 35 k-points): 11 s on 16 vCPUs (AMD EPYC).", "r²SCAN+rVV10 single point with band energies (12 atoms, 24 k-points, bands at 4 k-points): 46 s on 4 vCPUs (Intel Xeon).", "r²SCAN+rVV10+SOC single point with band energies (12 atoms, 12 k-points, bands at 12 k-points): 96 s on 16 vCPUs (Intel Xeon).", "Together these used 78 vCPU-minutes."]}}